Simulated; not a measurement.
{"formula": "Na6MoAs4", "space_group": "P6_3mc", "property": "refractive index and optical absorption", "method": {"name": "r²SCAN+rVV10 by independent particles, moved to HSE06's gap, without excitons, local fields, phonons or spin–orbit coupling", "program": "dft", "known_error": "In our tests on 54 crystals with direct gaps over 1.2 eV, it missed the refractive index measured below the gap by 3% on average, while Abbe numbers were about a quarter too high, and absorption near the edge was often only half the measured."}, "notes": ["The onsets share the error of HSE06's gap. In our tests on 150 semiconductors to which it gave 1 to 4 eV, HSE06 missed the measured gap by 0.3 eV on average, and was up to about 1 eV too narrow in ionic ones.", "Coordinates of k are in the reciprocal axes of the conventional cell."], "caution": "Some of these results are doubtful; see the notes after them.", "structure": {"cell": {"a": 9.318, "c": 7.24}, "sites": [["Na", "6c", 0.1479, 0.8521, 0], ["Na", "6c", 0.4699, 0.5301, 0.3213], ["Mo", "2b", "1/3", "2/3", 0.7072], ["As", "2b", "1/3", "2/3", 0.0373], ["As", "6c", 0.1924, 0.8076, 0.6035]], "relaxed_in": "r²SCAN+rVV10", "starting_structure": "a calculated one from the Alexandria database"}, "values": {"refractive_index_at_long_wavelengths": 2.95, "electronic_permittivity": 8.72, "refractive_index_at_589_nm": 2.54, "refractive_index_at_589_nm_by_polarisation": {"across c": 2.65, "along c": 2.33}, "birefringence_at_long_wavelengths": 0.09, "birefringence_at_589_nm": 0.314, "abbe_number": null, "onset_of_direct_absorption_at_1_per_μm_eV": 1.37, "onset_above_band_gap_eV": 0.04, "onset_of_direct_absorption_at_10_per_μm_eV": 1.55, "direct_absorption_at_589_nm_per_μm": 23, "efficiency_of_an_ideal_solar_cell_0.5_μm_thick_by_direct_absorption_percent": 32.3}, "ground_state": {"method": "r²SCAN+rVV10", "program": "dft", "energy_above_hull_meV_per_atom": 0, "magnetic_order": "none"}, "notes_on_the_results": {"notes": ["Every transition is moved up by 0.31 eV, which makes the least direct gap 1.36 eV, as in HSE06. The band gap in HSE06 is 1.33 eV, and without phonons nothing is absorbed between the two.", "The transition across r²SCAN+rVV10's least direct gap, at a point near k = (0.49, 0, 0.42), is weak: its Kane energy 2|p|²/m is 0.14 eV, as a mean over polarisations (0.21 across c and 0.00 along c). That is summed over the 2 transitions within about 0.03 eV of the lowest. The first transition at that point whose mean Kane energy is 1 eV or more lies 1.55 eV higher.", "The polarisations' onsets lie close together: their spread, from where one reaches 1 per μm to where all do, is 0.03 eV.", "Up to 8 eV, the mean ε₂, smoothed by 0.1 eV, has peaks of 13 at 1.7 eV, 8.5 at 3.2 eV, 7.6 at 3.9 eV and 8.0 at 4.5 eV.", "Light of 589 nm lies above the direct gap, so the index there is the real part of a complex one, which we haven't tested and which can change fast with the wavelength. The mean index rises by 0.0348 from 656 to 486 nm, for an Abbe number of 44.1, which doesn't count, since the crystal absorbs at or near those wavelengths.", "Sunlight (AM1.5G) offers 35.3 mA/cm² above the band gap of 1.33 eV, of which a film 500 nm thick on a mirror, with no reflection at its front, absorbs 34.1. With only the radiative loss of a perfect absorber with that gap, a film's efficiency would be 32.3%.", "The remaining notes are on the crystal's structure and ground state.", "At its size, the gap in r²SCAN+rVV10 is typically 20 to 40% too narrow, by our tests, and can be under half the real one."]}, "run_times": {"this_property": ["HSE06 single point with band energies (22 atoms, 36 k-points, bands at 4 k-points): 83 s on 32 vCPUs (Intel Xeon).", "r²SCAN+rVV10 single point with independent-particle optics (22 atoms, 36 k-points, 238 bands, k·p interpolation between the k-points): 3.2 min on 4 vCPUs (Intel Xeon).", "r²SCAN+rVV10 single point with independent-particle optics (22 atoms, 36 k-points, 1 k-point for the optics, 43 empty bands): 2.1 min on 4 vCPUs (Intel Xeon).", "Together these used 65 vCPU-minutes."]}}